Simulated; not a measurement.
{"step": "Cu(CH3C(O)CHC(CH2)O)* → Cu* + CH3C(O)CHC(CH2)O*", "face": "θ-CuAl₂(101)", "about": "Part of a network of reactions for the thermal atomic layer deposition of CuAl2 on itself. The slab was cut from the crystal at rev-vdW-DF2's lattice (a = 6.044, c = 4.870 Å), and is 6.3 Å thick, with its lowest 42% of atoms held and Al and Cu outermost. In rev-vdW-DF2 its surface energy is 20% above that of the lowest face that was tried, (001), at chemical potentials midway between those of the film's equilibria with its two neighbouring solids. In rev-vdW-DF2's tests of this slab with Cl, CO and an adatom, a finer k-mesh than the energies' moved an energy of adsorption by up to 0.03 eV (2.5%), a wider cell (where the site was the same) by 0.01 eV (1.1%), and more held layers by 0.11 eV (10.4%), where the percentages are of those energies' mean size. By rev-vdW-DF2's static energies this ending would take up more Al even at the film's Al-poor limit, so a lone fragment here binds to a face that would probably be partly covered. The film is taken to be this form of the crystal, though it may grow in another, or be amorphous.", "method": "Plane-wave PAW DFT in our DFT code. rev-vdW-DF2 made the structures and vibrations, from starts that learned potentials proposed, and r²SCAN+rVV10, optB88-vdW and RPBE are single points on those structures. optB88-vdW is close kin to rev-vdW-DF2, so their agreement shows little, and RPBE has no dispersion, so it binds large fragments too weakly. A star marks what is adsorbed. Each fragment is alone in its cell on a clean face, where a film that grows is crowded and rough. Energies are electronic, with no zero-point energy unless they say so. The slab is Al48Cu24, with its lowest 30 atoms held, in a cell of 1.41 nm² by 25 Å, with a dipole correction. Its k-mesh is 2×2 shifted for structures and 3×3 shifted for energies, which are extrapolated from a Gaussian smearing of 0.2 eV. Each energy had a search for lower electronic states. rev-vdW-DF2's also tested for a magnet, and the other methods have spin only where it found one. Wavenumbers are with the slab held still, so by the reduced mass the stretch of a bond to one of its atoms is too low, by up to about half where that atom is much the lighter. Reactants and products are each at their lowest found, and apart, from runs that aren't among those timed here. Atoms count as bonded within 1.22 times the sum of their covalent radii plus 0.1 Å, and hollows of different stacking aren't told apart.", "search": "The learned potential PET-MAD began 32 scans, and refined the lowest, which it also tried at 24 other places. Another learned potential climbed from 32 copies of the lowest tops. DFT tried 2 of the lowest paths, and a lower one may exist. Moves between sites and conformers are taken to be faster than the step. One calculator jumped between all these structures, which is the likely cause of any warning on its trajectory's energy.", "known_errors": ["Against 15 barriers of small molecules on Ru, Rh, Ir and NiAl, derived from measurements (three are those of functionals that match molecular beams, one of them RPBE), the mean absolute error was 0.41 eV (46% of the mean size) in rev-vdW-DF2, 0.50 (55%) in r²SCAN+rVV10, 0.35 (39%) in optB88-vdW and 0.16 (18%) in RPBE. On average rev-vdW-DF2 put the 7 from the gas 0.56 eV (77%) too low, the 5 splittings on the surface 0.29 eV (31%) too low and the 3 recombinations 0.28 eV (22%) too high. In rev-vdW-DF2, 29 differences between them of over 0.2 eV (0.87 on average) were 58% off, and 86% had the right sign. So rev-vdW-DF2 missed our pass mark (0.2 eV and 25%, with differences under 50% off and 85% right in sign). RPBE met it. Trends between faces are barely tested. No measured case had a halogen, a precursor or a large ligand, or was on Mo or a silicide.", "In all 26 whole reactions that were checked against tabulated enthalpies (of metal halides, carbonyls and RuO₄), all four methods put the way from the gaseous precursor to the film too far uphill, by a mean 1.6 to 1.9 eV a molecule (47% to 57% of the mean size). Their spread doesn't show this error, and how it's shared among the steps is unknown.", "A random 162 steps were searched again on PET-MAD alone, about three times as hard and from another seed. In rev-vdW-DF2 its top was over 0.1 eV lower (about 14% of a typical barrier) in 24, and that much higher in 11. Only 10 of the lower ones were converged saddles that lead to the products, and those were at most 0.5 eV lower.", "As a test of the program alone, VASP made r²SCAN+rVV10 single points on the same structures for 1099 steps of smaller fragments without spin. Its barriers differed from our DFT code's by a mean 0.004 eV (0.6% of their mean size), and by at most 0.03."], "outcome": "On the lowest proposed path DFT found no saddle, and its start relaxed straight to the products. The top is no stationary point: DFT relaxed it with its reacting coordinates held where PET-MAD's path was highest, and with springs on any other bond within the adsorbate that was about to part.", "top_above_the_reactants_eV": {"rev-vdW-DF2": 0.18, "r²SCAN+rVV10": -0.02, "optB88-vdW": 0.2, "RPBE": 0.13, "range": "0.22 eV, 166% of their mean size (0.22 eV without RPBE)"}, "reaction_energy_eV": {"rev-vdW-DF2": -0.39, "r²SCAN+rVV10": -0.47, "optB88-vdW": -0.31, "RPBE": -0.31, "range": "0.16 eV, 43% of their mean size (0.16 eV without RPBE)", "signs": "agree"}, "rates": {"about": "By transition-state theory, at kT/h over the highest in free energy of the top and the two sides, with no tunnelling, diffusion or count of equivalent paths. Where two fragments meet, a constant is per site, and is to be multiplied by both coverages. The adsorbate's atoms vibrate harmonically on a rigid slab, with imaginary modes and those under 50 cm⁻¹ raised to that, which understates the entropy of what is loosely bound.", "°C": [200, 300, 400], "forward": {"rev-vdW-DF2_zero_point_change_to_the_top_eV": -0.02, "rev-vdW-DF2_prefactor_over_the_top_at_300_°C_per_s": "3.5e+12", "log10_rate_constant_per_s": {"rev-vdW-DF2": [10.8, 11.2, 11.4], "r²SCAN+rVV10": [12.9, 12.9, 12.8], "optB88-vdW": [10.6, 10.9, 11.2], "RPBE": [11.4, 11.6, 11.8], "range": [2.3, 2.0, 1.6], "range_without_RPBE": [2.3, 2.0, 1.6]}}, "backward": {"rev-vdW-DF2_zero_point_change_to_the_top_eV": -0.01, "rev-vdW-DF2_prefactor_over_the_top_at_300_°C_per_s": "8.6e+12", "log10_rate_constant_per_s": {"rev-vdW-DF2": [7.0, 8.0, 8.8], "r²SCAN+rVV10": [8.3, 9.1, 9.7], "optB88-vdW": [7.6, 8.5, 9.2], "RPBE": [8.4, 9.2, 9.8], "range": [1.4, 1.2, 1.0], "range_without_RPBE": [1.3, 1.1, 0.9]}}}, "in_rev-vdW-DF2": {"apart": {"Cu(CH3C(O)CHC(CH2)O)*": "Cu to 5 Al and 1 Cu; C to 1 Al; O to 1 Al (×2)", "Cu*": "Cu to 5 Al and 1 Cu", "CH3C(O)CHC(CH2)O*": "C to 1 Al; O to 2 Al; C to 1 Cu; O to 1 Al"}, "along_the_path": {"top": {"eV_against_the_top_on_the_structures_mesh": 0.0, "parting_Cu1–O14_Å": 2.44, "bonded": "Cu to 5 Al and 1 Cu; C to 1 Al; O to 1 Al (×2)"}, "after": {"eV_against_the_top_on_the_structures_mesh": -0.2, "parting_Cu1–O14_Å": 3.6, "bonded": "Cu to 5 Al and 2 Cu; C to 1 Al; O to 1 Al (×2)"}}, "at_the_top": {"bonds_to_the_slab_Å": {"Cu1–Al(s)": [2.38, 2.59, 2.61, 2.68, 2.72], "Cu1–Cu(s)": [2.48], "C2–Al(s)": [2.11], "O6–Al(s)": [1.83], "O14–Al(s)": [1.83]}, "own_bonds_Å": {"C2–C5": 1.44, "C5–O6": 1.3, "C5–C7": 1.43, "C7–C9": 1.38, "C9–C10": 1.5, "C9–O14": 1.34}, "bader_charge_e": -2.42, "bader_charges_e": {"Cu1": -0.7, "C2": -0.52, "C5": 0.69, "O6": -1.35, "C7": -0.03, "C9": 0.61, "C10": 0.03, "O14": -1.34}, "work_function_eV": {"clean": 4.6, "with_it": 3.99}, "d_band_centre_of_the_bonded_atoms_when_clean_eV": -3.3, "largest_move_of_a_slab_atom_Å": 0.4, "wavenumbers_cm-1": "34 66 84 100 111 119 152 156 186 191 270 293 350 391 447 496 560 621 677 707 786 895 920 950 1012 1013 1040 1149 1241 1335 1351 1384 1410 1414 1434 1534 2927 2954 2984 3043 3052 3091", "structure_Å": "Cu1 0.00 0.00 0.32; C2 -4.33 2.33 1.94; H3 -3.97 3.37 1.95; H4 -5.17 2.17 2.63; C5 -3.27 1.37 2.01; O6 -2.17 1.62 1.35; C7 -3.37 0.15 2.76; H8 -4.14 0.11 3.52; C9 -2.58 -0.97 2.62; C10 -2.73 -2.14 3.53; H11 -1.74 -2.40 3.95; H12 -3.43 -1.95 4.35; H13 -3.06 -3.02 2.96; O14 -1.70 -1.17 1.63; Al(s) 0.20 0.53 -1.99; Al(s) -1.76 1.95 -0.40; Al(s) 1.35 -2.01 -0.65; Cu(s) 2.40 0.30 -0.24; Al(s) 0.99 2.38 0.02; Al(s) -2.16 -1.53 -0.10; Al(s) -5.13 2.42 -0.02"}}, "run_times": ["a search for a fragment's poses with the learned potential PET-MAD (86 atoms): 673 s on 16 vCPUs (Intel Xeon).", "a search for a step's saddles with the learned potential PET-MAD (86 atoms): 674 s on 16 vCPUs (Intel Xeon).", "rev-vdW-DF2 search for a saddle and its ends in our DFT code, with the learned potential PET-MAD choosing the steps, 2 runs (86 atoms): 400 to 1,709 s each on 16 vCPUs (AMD EPYC, Intel Xeon).", "rev-vdW-DF2 relaxation of a slab in our DFT code (72 atoms): 53 s on 16 vCPUs (Intel Xeon).", "rev-vdW-DF2 single point on a slab in our DFT code, with a search for lower electronic states, 3 runs (72 to 86 atoms): 18 to 295 s each on 16 vCPUs (AMD EPYC, Intel Xeon).", "r²SCAN+rVV10 single point on a slab in our DFT code, with a search for lower electronic states, 2 runs (72 to 86 atoms): 299 to 322 s each on 16 vCPUs (Intel Xeon).", "optB88-vdW single point on a slab in our DFT code, with a search for lower electronic states, 2 runs (72 to 86 atoms): 32 to 68 s each on 16 vCPUs (AMD EPYC, Intel Xeon).", "RPBE single point on a slab in our DFT code, with a search for lower electronic states, 2 runs (72 to 86 atoms): 27 to 70 s each on 16 vCPUs (AMD EPYC, Intel Xeon).", "searches for saddles and their ends with a learned potential, and not DFT (86 atoms): 13 s on one shared H100.", "rev-vdW-DF2 force constants of an adsorbate by finite differences in our DFT code, 3 runs (86 atoms): 414 to 1,259 s each on 16 vCPUs (AMD EPYC, Intel Xeon)."]}